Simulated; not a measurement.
{"formula": "K3Ge(OH)S3·H2O", "space_group": "P-1", "property": "point defect", "of": {"defect": "O on S's site", "site": ["S", "2i", 0.1645, 0.8863, 0.7432]}, "method": {"name": "HSE06 supercell at one k-point, with the atoms held where r²SCAN left them after a search in PBEsol, and corrected for its size", "program": "VASP 6.6.1, with our DFT code for the band gap and the permittivities, and pydefect 0.10.1 for the correction"}, "notes": ["An electron that might trap itself beside it wasn't sought.", "The remaining notes are on the crystal's structure and ground state.", "The gap in r²SCAN is typically 20 to 30% too narrow, by our tests."], "caution": "Some of these results are doubtful; see the notes after them.", "structure": {"cell": {"a": 6.683, "b": 7.471, "c": 10.013, "alpha": 87.54, "beta": 82.14, "gamma": 69.63}, "sites": [["K", "2i", 0.1111, 0.3785, 0.2272], ["K", "2i", 0.2524, 0.7367, 0.4432], ["K", "2i", 0.2597, 0.8573, 0.0594], ["Ge", "2i", 0.3062, 0.1111, 0.7253], ["O", "2i", 0.3997, 0.0032, 0.2915], ["O", "2i", 0.4577, 0.5071, 0.2101], ["H", "2i", 0.3556, 0.0796, 0.3751], ["H", "2i", 0.4365, 0.4328, 0.8279], ["H", "2i", 0.4462, 0.6199, 0.7652], ["S", "2i", 0.1645, 0.8863, 0.7432], ["S", "2i", 0.2293, 0.2967, 0.5506], ["S", "2i", 0.2292, 0.271, 0.9148]], "relaxed_in": "r²SCAN", "starting_structure": "a calculated one from the Materials Project"}, "values": {"stable_charges": null, "transition_levels": null}, "ground_state": {"method": "r²SCAN", "program": "our DFT code", "energy_above_hull_meV_per_atom": 0, "magnetic_order": "none"}, "notes_on_the_results": {"notes": ["Charges from +2 to −2 were calculated, in a supercell of 72 atoms whose images lie 11.6 Å apart. There, at one mean-value k-point, away from Γ, VASP relaxed 21 defect structures with PBEsol, and then, with r²SCAN, the best at each charge that the defect held. A relaxation stops, often at its first step in the second functional, once it is predicted to gain under 4 meV more in the first or 8 meV in the second, and that gain is counted. One that runs out of steps may have up to 50 meV left. The size correction (after Kumagai and Oba) uses a static permittivity of 6.3 to 11.6 by axis. Of three sites it is on the one that is lowest at a charge of 0, by 0.11 and 0.28 eV in PBEsol. Its other charges were started only there, and on another site its levels may differ.", "VASP then ran HSE06 on four of the defect's structures and on the perfect cell, with the atoms held. Those are the states that were stable in r²SCAN or might become so, and the hybrid hasn't tested any other charge. The valence-band top is the perfect cell's highest level, moved by r²SCAN's step from its k-point to the true top, and the gap of 4.3 eV is HSE06's by our DFT code.", "Its levels in HSE06 aren't settled, since the study in r²SCAN, with self-interaction taken out, traps a hole on it, and the hybrid binds it less than that study does, and by under 0.6 eV if at all, on a structure from that study.", "Counting from the valence-band top, the study from r²SCAN's energies, in the same gap, has (+1/0) at 0.73 eV; (0/−2) at 3.85 eV. That study's energy at a charge of +1 isn't plain r²SCAN's, whose self-interaction tends to spread a carrier. The trapped hole's energy is taken from its orbital, as calculated in the same structure without that carrier. Not all of that study's levels are settled.", "These further numbers aren't settled. By HSE06's own states, at +1, 0, −1 and −2, (+1/0) lies 0.03 eV above the valence-band top, and (0/−2) lies 0.34 eV below the conduction-band bottom."], "on_the_method": {"known_error": "This sort of defect wasn't checked systematically, but donors' levels deeper than 0.1 eV were 0.3 eV from measured ones on average, and anion vacancies' 0.5 eV."}}, "run_times": {"this_property": ["Our DFT code, r²SCAN single point (24 atoms, 24 k-points): 13 s on 4 vCPUs (Intel Xeon).", "Our DFT code, HSE06 single point (24 atoms, 12 k-points): 52 s on 16 vCPUs (AMD EPYC).", "Our DFT code, r²SCAN single point with band energies (24 atoms, 48 k-points, bands at 4 k-points): 10 s on 16 vCPUs (Intel Xeon).", "Our DFT code, r²SCAN DFPT Γ-point phonons, permittivity and Born charges with their ground state (24 atoms, 24 k-points, further k-points of its own for the field's response): 80 s on 16 vCPUs (Intel Xeon).", "pydefect, finite-size charge corrections, 27 runs: 2 to 4 s each on 4 vCPUs, summing to 68 s.", "Its runs, timed or not, include those on the perfect crystal, and the semilocal search for the defect's structures."]}}